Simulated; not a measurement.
{"formula": "Cu2BeSiSe4", "space_group": "I-42m", "property": "point defect", "of": {"defect": "Cu on Be's site"}, "method": {"name": "r²SCAN supercell at one k-point, searched from several starting structures in PBEsol, corrected for its size, and set against HSE06's band edges", "program": "VASP 6.6.1, with our DFT code for the band edges and the permittivity, and pydefect 0.10.1 for the correction"}, "notes": ["Charges from +1 to −3 were calculated, in a supercell of 48 atoms whose images lie 10.1 Å apart. There, at one mean-value k-point, away from Γ, VASP relaxed 15 defect structures with PBEsol, and then, with r²SCAN, the best at each charge that the defect held. A relaxation stops, often at its first step in the second functional, once it is predicted to gain under 4 meV more in the first or 8 meV in the second, and that gain is counted. One that runs out of steps may have up to 50 meV left. The size correction (after Kumagai and Oba) uses a static permittivity of 9.5 to 10.0 by axis.", "Where Cu has a partly filled d or f shell, its levels are less sure, since r²SCAN misplaces such a shell.", "The remaining notes are on the crystal's structure and ground state.", "Another structure of this formula, one from our own calculations in space group I-4, lies 34 meV per atom below the crystal.", "r²SCAN puts Cu's and Ag's filled d levels too high, so such a compound's gap is typically 0.6 to 1.1 eV too narrow, and can close."], "caution": "Some of these results are doubtful; see the notes after them.", "values": {"host_band_gap_eV": 1.7, "stable_charges": [0, -1], "transition_levels": [{"charges": "0/-1", "above_valence_band_eV": 0.13, "below_conduction_band_eV": 1.57, "kind": "probably a shallow acceptor"}], "formation_energy_with_fermi_level_at_valence_band_top_eV": {"0": 0.24, "-1": 0.37}, "formation_energy_with_fermi_level_in_mid_gap_eV": -0.48, "growth_for_these_energies": {"favours_the_defect": "most", "chemical_potentials_from_elements_at_0_K_eV": {"Cu": -0.02, "Be": -1.25}, "in_equilibrium_with": ["the phases into which the crystal would decompose, in its place", "solid BeSe from the Materials Project", "solid Cu₄Si from our own calculations", "solid Cu₃SiSe₄ from OQMD", "solid SiSe₂ (structure by analogy)"]}, "unpaired_electrons": {"0": 1, "-1": 0}}, "structure": {"cell": {"a": 5.312, "c": 11.176}, "sites": [["Cu", "4d", 0, 0.5, 0.25], ["Be", "2a", 0, 0, 0], ["Si", "2b", 0, 0, 0.5], ["Se", "8i", 0.247, 0.247, 0.1187]], "relaxed_in": "r²SCAN", "starting_structure": "a calculated one, made by putting other elements into a structure from the Materials Project or the Crystallography Open Database and relaxing it with the learned potential PET-OMat"}, "ground_state": {"method": "r²SCAN", "program": "our DFT code", "energy_above_hull_meV_per_atom": 37, "magnetic_order": "none"}, "notes_on_the_results": {"notes": ["Aligned by the mean electrostatic potential, HSE06's valence-band top lies 0.59 eV below r²SCAN's, and its conduction-band bottom 0.11 eV above r²SCAN's, whose gap is 1.00 eV with the supercell's settings. Unless it is said below, a deep level stays put while those edges move, so its depth changes by that edge's shift.", "At a charge of 0 the hole has a wide orbital made of the band's own states, so that hole's energy is counted from the valence-band top, and moves with it from r²SCAN to HSE06.", "At a charge of −1, it has 4 Se at 2.41 Å, where Be had 4 Se at 2.28 Å. At a charge of 0, with one unpaired electron, it has 4 Se at 2.40 Å, where Be had 4 Se at 2.28 Å.", "These energies put the crystal 37 meV per atom above its competing phases of other formulas, so it is taken as level with them, which narrows the chemical potentials' range or fixes them.", "With the Fermi level at the valence-band top, the formation energy is 0.46 eV at a charge of +1 and 4.79 eV at −3. By these runs those charges are never stable, and in a larger cell the defect may not keep them.", "With the Fermi level less than 1.33 eV below the conduction-band bottom its energy is below zero, so it would form until it had pushed the Fermi level back.", "The level (0/−1) is probably shallow, since nearly all of its depth is the correction for the cell's size. Only the nearest neighbours are listed, so longer bonds may be left out."], "on_the_method": {"known_error": "This sort of defect wasn't checked systematically, but donors' levels deeper than 0.1 eV were 0.4 eV from measured ones on average, and anion vacancies' 0.6 eV; formation energies were 0.5 eV off for Schottky and Frenkel pairs, nearly all in halides, and a like calculation of neutral oxygen vacancies was 0.8 eV off."}}, "run_times": {"this_property": ["Our DFT code, r²SCAN single point (8 atoms, 75 k-points): 9 s on 4 vCPUs (AMD EPYC).", "Our DFT code, HSE06 single point with band energies (8 atoms, 5×5×5 k-mesh, bands at 5 k-points): 1.8 min on 16 vCPUs (AMD EPYC).", "Our DFT code, r²SCAN single point with band energies (8 atoms, 147 k-points, bands at 4 k-points): 9 s on 4 vCPUs (AMD EPYC).", "Our DFT code, r²SCAN DFPT Γ-point phonons, permittivity and Born charges with their ground state (8 atoms, 147 k-points, 9×9×9 k-mesh for the density and further k-points of its own for the field's response): 55 s on 16 vCPUs (AMD EPYC).", "pydefect, finite-size charge corrections, 16 runs: 1 to 2 s each on 4 vCPUs (AMD EPYC), summing to 31 s.", "Its runs, timed or not, include those on the perfect crystal, and any on an element, but not those behind its hull of competing phases."]}}